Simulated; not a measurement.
{"formula": "Ca2Pt4Sn3Sb", "space_group": "P-4m2", "property": "plasma frequency and Fermi velocity", "method": {"name": "r²SCAN", "program": "The DFT code and BoltzTraP2 26.3.1", "known_error": "In our tests on 28 metals, its plasma frequencies missed the measured ones by 13% in the median and were mostly too high, most of all in the magnets Fe and FeSn, at 1.7 and 2.6 times the measured."}, "notes": ["BoltzTraP2 interpolated the bands from 228 irreducible k-points. The sums over the Fermi surface are at 300 K, without spin–orbit coupling. The plasma frequency is Drude's, unscreened. All electrons are taken to have one mean free path λ, which isn't calculated. Correlations that make electrons heavier are left out."], "values": {"plasma_frequency_eV": 4.57, "rms_fermi_velocity_1e5_m_per_s": 6.74, "resistivity_times_mean_free_path_1e-16_ohm_m2": 16.6, "lowest_plasma_frequency_eV": 2.26, "highest_plasma_frequency_eV": 5.36, "resistivity_times_mean_free_path_along_best_axis_1e-16_ohm_m2": 11.9, "resistivity_times_mean_free_path_along_worst_axis_1e-16_ohm_m2": 81.6}, "structure": {"cell": {"a": 4.63, "c": 10.524}, "sites": [["Ca", "2g", 0, 0.5, 0.2385], ["Pt", "1a", 0, 0, 0], ["Pt", "1b", 0.5, 0.5, 0], ["Pt", "2g", 0, 0.5, 0.6274], ["Sn", "1c", 0.5, 0.5, 0.5], ["Sn", "2g", 0, 0.5, 0.8753], ["Sb", "1d", 0, 0, 0.5]], "relaxed_in": "r²SCAN", "starting_structure": "a calculated one from the Alexandria database"}, "ground_state": {"method": "r²SCAN", "program": "dft", "energy_above_hull_meV_per_atom": 98, "magnetic_order": "none"}, "notes_on_the_results": {"notes": ["The plasma frequency is 5.36 eV in the ab plane and 2.26 along c, with a root mean square of 4.57. On their own k-mesh, these sums have 0.40 states per eV and atom at the Fermi level.", "The resistivity times λ is 11.9 × 10⁻¹⁶ Ω m² in the ab plane and 81.6 along c, with a harmonic mean of 16.6."]}, "run_times": {"this_property": ["r²SCAN single point with band energies (10 atoms, 196 k-points, bands at 40 k-points): 26 s on 4 vCPUs (Intel Xeon).", "r²SCAN single point with band energies, 4 runs (10 atoms, 196 k-points): from 13 s (bands at 105 k-points) to 39 s (bands at 320 k-points) on 16 vCPUs, summing to 2.0 min.", "BoltzTraP2, band interpolation and Boltzmann transport, 3 runs (10 atoms, 7 bands): from 6 s (40 irreducible k-points) to 8 s (228 irreducible k-points) on 4 vCPUs (AMD EPYC), summing to 21 s.", "Together these used 36 vCPU-minutes."]}}